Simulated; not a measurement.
{"formula": "Bi3GaO6", "space_group": "Cmc2_1", "property": "effective masses", "method": {"name": "r²SCAN without spin–orbit coupling or phonons, as the bare bands' conductivity masses, averaged over each edge's carriers at 300 K", "program": "The DFT code and BoltzTraP2 26.3.1", "known_error": "Without spin–orbit coupling, masses in compounds of Tl, Pb, Bi, Po or At can be far off, and in our tests on two lead chalcogenides were about four times the measured ones or more."}, "notes": ["A carrier's mass is the harmonic mean over directions.", "The distance to the next band is the least at one k-point, among the states within 0.1 eV of the edge.", "Spin–orbit coupling on its heavy atoms can change the masses markedly.", "Coordinates of k are in the reciprocal axes of the conventional cell.", "The remaining notes are on the crystal's structure and ground state.", "With spin–orbit coupling a gap in r²SCAN is usually too narrow, so it needn't be nearer the real one than the gap without."], "values": {"electron_mass_mₑ": 0.96, "electron_masses_by_direction_mₑ": {"along a": 0.54, "along c": 1.3, "along b": 1.9}, "electron_density_of_states_mass_mₑ": 2.8, "effective_density_of_conduction_states_at_300_K_per_cm3": 1.2e+20, "conduction_bottom_at": "near k = (0, 0.2, 0.32)", "distance_to_the_next_conduction_band_eV": 0.0, "hole_mass_mₑ": 2.9, "hole_masses_by_direction_mₑ": {"along c": 2.3, "along b": 2.7, "along a": 4.3}, "hole_density_of_states_mass_mₑ": 3.9, "effective_density_of_valence_states_at_300_K_per_cm3": 2e+20, "valence_top_at": "near k = (0, 1, 0.43)", "distance_to_the_next_valence_band_eV": 0.0}, "structure": {"cell": {"a": 9.516, "b": 11.87, "c": 5.447}, "sites": [["Bi", "4a", 0, 0.1005, 0], ["Bi", "8b", 0.1917, 0.3828, -0.0135], ["Ga", "4a", 0, 0.3047, 0.5409], ["O", "4a", 0, 0.276, 0.2131], ["O", "4a", 0, 0.4395, 0.7151], ["O", "8b", 0.1494, 0.0334, 0.2598], ["O", "8b", 0.1634, 0.2492, 0.6943]], "relaxed_in": "r²SCAN", "starting_structure": "a calculated one from the Alexandria database"}, "ground_state": {"method": "r²SCAN", "program": "dft", "energy_above_hull_meV_per_atom": 58, "magnetic_order": "none"}, "notes_on_the_results": {"notes": ["The remaining notes are on the crystal's structure and ground state.", "Without spin–orbit coupling, a wide gap in r²SCAN of an oxide of Bi is typically within about 10% of the measured edge of absorption."]}, "run_times": {"this_property": ["r²SCAN single point with band energies, 6 runs (20 atoms, 32 k-points): from 14 s (bands at 42 k-points) to 49 s (bands at 320 k-points) on 16 vCPUs (AMD EPYC), summing to 3.1 min.", "r²SCAN single point with band energies (20 atoms, 32 k-points, bands at 2 k-points): 13 s on 4 vCPUs (AMD EPYC).", "BoltzTraP2, band interpolation and Boltzmann transport (20 atoms, 9 bands, 570 irreducible k-points): 21 s on 4 vCPUs (AMD EPYC).", "Together these used 52 vCPU-minutes."]}}